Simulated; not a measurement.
{"formula": "Sr3ScV2O9", "space_group": "P-3m1", "property": "magnetic moments under pressure", "method": {"name": "r²SCAN+U (U = 1 eV on V), from cells of slightly less and more volume with the shape and atoms relaxed, at 0 K", "program": "dft", "known_error": "In our tests of r²SCAN on three strongly magnetic metals, the net moment's fall with pressure was within 12% of the measured one in two of them, but three times too small in YFe₂, and in 29 crystals whose d ln m/d ln V was 1 or more, another meta-GGA found no magnetic order in half, and typically differed by a factor of two in the rest."}, "notes": ["The remaining notes are on the crystal's structure and ground state.", "r²SCAN+U can choose the wrong magnetic order, or give one to a crystal that really has none.", "A U can give moments to a compound with one d electron that really has none, as it does the metal SrVO₃, and VO₂, whose ions really pair."], "caution": "Some of these results are doubtful; see the notes after them.", "structure": {"cell": {"a": 5.522, "c": 6.773}, "sites": [["Sr", "1a", 0, 0, 0], ["Sr", "2d", "1/3", "2/3", 0.3268], ["Sc", "1b", 0, 0, 0.5], ["V", "2d", "1/3", "2/3", 0.8337], ["O", "3e", 0.5, 0, 0], ["O", "6i", 0.174, 0.826, 0.6788]], "relaxed_in": "r²SCAN+U (U = 1 eV on V)", "starting_structure": "a calculated one from the Alexandria database"}, "values": {"log_moment_slope_with_log_volume": null, "hydrostatic_bulk_modulus_GPa": 174}, "ground_state": {"method": "r²SCAN+U", "program": "dft", "energy_above_hull_meV_per_atom": 50, "magnetic_order": "ferromagnetic", "kind_of_order_is_decided_in_this_method": false}, "notes_on_the_results": {"notes": ["With 2% less and more volume (steps of 0.02 in ln V), and the shape and atoms relaxed, in the same magnetic order, the pressure changes by +3.65 and −3.30 GPa, which is a bulk modulus of 174 GPa. Each 1% of volume changes a by 0.33% and c by 0.34%.", "The integral of the spin density's size, which is 0.10 μB per atom, changes by −1.28% when squeezed and by +0.58% when stretched. Those make no single slope, as where the spin state changes. The squeezed side alone gives a d ln m/d ln V of 0.64 and the stretched side 0.29, and neither counts as a result.", "The remaining notes are on the crystal's structure and ground state.", "The magnetic order is undecided, since the lowest states are too close to rank with confidence.", "The ground state's Fermi level lies about 0.7 eV above a gap of about 0.9 eV, with 1 electron between them for every 15 atoms.", "The crystal comes out as a metal with its U, which suits insulators: a U favours moments, and an order of charges or orbitals that would open a gap can be missed."]}, "run_times": {"this_property": ["r²SCAN+U relaxation in a fixed cell, 7 runs (15 atoms, 486 k-points, spin-polarised): from 77 s (3 steps) to 2.1 min (6 steps) on 16 vCPUs (Intel Xeon), summing to 13 min."]}}